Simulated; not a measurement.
{"formula": "YRh4Ga2Al", "space_group": "R-3m", "property": "surface energy and work function", "of": {"face": "(1 0 -1 1)", "terminations": ["Rh, with Al at 0.41 Å beneath it as cut", "Ga, with Rh at 0.43 Å beneath it as cut"]}, "method": {"name": "r²SCAN on a slab", "program": "dft", "known_error": "In our r²SCAN tests, work functions were 0.2 eV too low on average and up to 0.7 (37 faces of 16 crystals), and five elements' mean surface energies within 21% of measurement; compounds' are untested."}, "notes": ["The surface stress is rough: in our test on one face of a metal, it went from 0.8 to 1.9 N/m with the mesh and the thickness.", "The cut breaks 18.5 Rh–Ga (2.60 to 3.17 Å), 12.3 Rh–Rh (2.98 to 3.00 Å), 9.2 Rh–Al (2.63 Å), 9.2 Y–Rh (2.79 Å) and 6.2 Y–Ga (3.16 Å) bonds per nm², for the two new faces together.", "The slab's two sides differ, so its energy and stress are their means, and any pair of numbers is in the order of the terminations.", "The slab is bare and stoichiometric. A learned potential (PET-OMat) chose its cut and starting positions, from which r²SCAN relaxed it, with its middle held. A reconstruction may have been missed, and no other thickness was tried."], "values": {"mean_surface_energy_J_per_m2": 1.87, "work_function_eV": [4.08, 3.64], "mean_tensile_surface_stress_averaged_over_directions_N_per_m": 1.9, "outer_atoms_move_out_from_slab_middle_A": [{"Rh": -0.14}, {"Ga": -0.18}]}, "structure": {"cell": {"a": 4.332, "c": 22.2}, "sites": [["Y", "3a", 0, 0, 0], ["Rh", "6c", 0, 0, 0.1302], ["Rh", "6c", 0, 0, 0.3891], ["Ga", "6c", 0, 0, 0.2464], ["Al", "3b", 0, 0, 0.5]], "relaxed_in": "r²SCAN", "starting_structure": "a calculated one from the Alexandria database", "slab": {"atoms": 24, "thickness_A": 11.1, "surface_cell": {"a": 4.33, "b": 7.81, "gamma": 106.1}}}, "ground_state": {"method": "r²SCAN", "program": "dft", "energy_above_hull_meV_per_atom": 41, "magnetic_order": "none"}, "notes_on_the_results": {"notes": ["Another cut of this face gives 1.91 J/m², as the mean of its two sides.", "Another cut of this face gives 1.99 J/m²."]}, "run_times": {"this_property": ["The learned potential PET-OMat, first guess at the structure, which DFT may not use (8 atoms): 13 s on 4 vCPUs (AMD EPYC).", "The learned potential PET-OMat, screening and relaxations of candidate slabs, 3 runs (at most 112 atoms): from 42 s (1 face) to 3.6 min (14 faces) on 16 vCPUs (AMD EPYC), summing to 5.3 min.", "r²SCAN relaxation in a fixed cell, 6 runs (cell with vacuum): from 14 s (16 atoms, 81 k-points, 5 steps) to 3.1 min (48 atoms, 25 k-points, 6 steps) on 16 vCPUs, summing to 7.4 min.", "r²SCAN single point, 8 runs: from 32 s (40 atoms, 65 k-points, cell with vacuum) to 3.8 min (48 atoms, 49 k-points, cell with vacuum) on 16 vCPUs, summing to 10 min.", "r²SCAN single point, 3 runs: from 41 s (16 atoms, 169 k-points, cell with vacuum) to 77 s (8 atoms, 1,638 k-points) on 4 vCPUs (Intel Xeon), summing to 2.7 min.", "Together these used 6.3 vCPU-hours.", "These runs were for 6 cuts of its faces together."]}}